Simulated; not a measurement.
{"subject": "BAs with Zn on 3.12% of the B sites (1.1×10²¹ cm⁻³)", "series": ["Dopants on 3.12% of the B sites of BAs (1.1×10²¹ cm⁻³)", "Zn on B in BAs"], "host": {"name": "BAs", "space_group": "F-43m", "conventional_vectors_ang": {"a": [4.784, 0.0, 0.0], "b": [0.0, 4.784, 0.0], "c": [0.0, 0.0, 4.784]}, "about": "Its lattice was relaxed beforehand in our DFT code, with r²SCAN.", "conduction_edge_at": "0.80 of the way from Γ to X", "valence_edge_at": "Γ"}, "cell": {"about": "One neutral dopant in a periodic cell with the undoped lattice, so the dopants form an ordered array, all of them substitutional, with no pairs, clusters or compensating defects. It doesn't show whether so much can be dissolved, or how much of it would be active in a real sample. In particular, one neutral dopant can't form a negative DX centre by taking another's electron.", "formula": "B31As32Zn", "nearest_dopants_apart_ang": 9.6, "vectors_ang": [[9.569, 0.0, 0.0], [0.0, 9.569, 0.0], [0.0, 0.0, 9.569]]}, "structure": {"method": "r²SCAN in VASP 6.6.1 (our patched build), on a k-mesh of 3×3×3, through Γ, with our own optimiser. PBEsol first relaxed 6 starts with no symmetry in a cell of 64 atoms: the dopant on its site, with its neighbours moved out or in, with a bond broken in either of two ways, and shaken. r²SCAN then relaxed the lowest few there, each with the symmetry that it nearly had, and the best once more with no symmetry and a bond stretched. A form with less symmetry is taken only if it's lower by about 0.03 eV. In r²SCAN, a dopant whose valence differs from the replaced atom's began with a moment, and unless one is given lost it, or was lower without it. A hybrid's own relaxation, which wasn't run, might trap a carrier that this leaves free.", "site": "B site, beside 4 As", "point_group": "-43m", "keeps_the_site's_symmetry": true, "dopant's_move_ang": 0.0, "bonds_ang": ["As 2.261", "As 2.261", "As 2.261", "As 2.261"], "the_replaced_atom's_bonds_ang": ["As 2.072", "As 2.072", "As 2.072", "As 2.072"], "atoms_near_the_dopant_ang": ["Zn 0.000 0.000 0.000", "As -1.306 1.306 -1.306", "As -1.306 -1.306 1.306", "As 1.306 1.306 1.306", "As 1.306 -1.306 -1.306", "B 0.013 2.424 2.424", "B -0.013 2.424 -2.424", "B -0.013 -2.424 2.424", "B 0.013 -2.424 -2.424", "B 2.424 0.013 2.424", "B 2.424 -0.013 -2.424", "B 2.424 2.424 0.013", "B 2.424 -2.424 -0.013", "B -2.424 -0.013 2.424", "B -2.424 0.013 -2.424", "B -2.424 2.424 -0.013", "B -2.424 -2.424 0.013", "As -1.193 1.193 3.585", "As -1.193 3.585 1.193", "As -1.193 -3.585 -1.193", "As -1.193 -1.193 -3.585", "As 1.193 1.193 -3.585", "As 1.193 3.585 -1.193", "As 1.193 -3.585 1.193", "As 1.193 -1.193 3.585", "As 3.585 1.193 -1.193", "As 3.585 -1.193 1.193", "As -3.585 1.193 1.193", "As -3.585 -1.193 -1.193"]}, "lattice_strain": {"method": "r²SCAN in VASP 6.6.1 (our patched build): the doped cell's stress, less the undoped cell's and corrected for the plane waves' cutoff and the forces left on its atoms, over the host's stiffness. This is the strain that would free the cell, to first order, averaged over the dopant's orientations. It includes the free carriers' own effect. The bands below are at the undoped lattice, and the gap's further change is the undoped host's under this strain, in r²SCAN.", "known_error": "Against measured lattices, for 17 dopants in Si, Ge, diamond, GaAs, GaSb and two oxides, the median error in the strain over the dopants' density was 0.25 Å³, or 9%, with every sign right, which passed our check. In those oxides, Nb's in SrTiO₃ was 1% too large, and Sn's in In₂O₃ 37% too small. It has no layered host.", "mean_linear_strain_percent": 0.54, "linear_strain_over_the_dopants'_density_ang3": 4.73, "gap's_further_change_eV": 0.017}, "bands": {"method": "Each method is a self-consistent run in VASP 6.6.1 (our patched build) on the structure above, with a Gaussian smearing of 0.08 eV and no spin–orbit coupling. Our own script unfolds its orbitals by projecting them on the host's Bloch states. A doped cell's band edge is where most of the weight of the host's edge state has gone, so the dopant's own states may lie in the gap beyond it. Where the dopant splits degenerate states, an edge or valley is the mean of those that fold onto one k-point of the cell. Changes are from the same cell with no dopant, and an edge's own shift is against the mean potential at the cores of the host's atoms beyond the dopant's neighbours. A share on an atom is that of the weight within all the atoms' spheres. Carriers count as free where over half of their orbital (or 35%, if that gives a whole number of them) lies on the host's few states nearest the edge, or nearly all on its nearest dozen, and the edge itself holds some. Two filled orbitals that share one such state evenly count as one. The plane waves reach 430 eV, with the PAW files As_GW, B_GW and Zn_GW. The undoped host's Fermi surface for that many carriers comes from fine k-meshes of its primitive cell, in the same method, at 0 K, and gives the rigid bands' values. The unfolded band's shift and slope at 4 pairs of k-points then give the values with the dopant, and those with the same carriers in a uniform background in its place. Those points lie away from the array's Bragg planes, on HSE06's surface for the nearest of 0.5, 1, 2 or 3 carriers in the cell. An ordered array also slows an orbital just by mixing in the host's states that it folds nearby, as a random alloy wouldn't. So the slope is divided by that which the same mixture of up to 14 of the nearest would have in the rigid bands. The Fermi level and the edges keep the array's repulsion between those states, except among nearly level ones, whose mean is taken. The optical mass is ne²/ε₀ωp², with ωp unscreened, so a measured plasma edge lies lower by about √ε∞. It has no enhancement by phonons. None of these functionals has the carriers' dynamical screening, which narrows a real doped crystal's gap, and only the hybrid has part of their exchange. The array folds host states near the valence edge onto each other, and the dopant's self-consistent potential mixes them. The scattering potential is the root-mean-square matrix element between those that first become nearly level, about 0.48 eV from the edge and 0.66 Å⁻¹ apart, times the cell's volume. Where a second band is nearly level at the same wavevector, the mean includes the element with it too, which may be zero by symmetry. In the Born approximation the rate of scattering between them goes as its square. It isn't a mobility, and says nothing of scattering between other states. It's left out where the dopant mixes them strongly with further levels.", "known_error": "The masses missed our check against measured plasma energies: for 10 pairs of host and dopant, HSE06's median error was 32%, and the meta-GGAs' 19 to 34%. In HSE06, Mo in In₂O₃ got no mass, and counts as a miss. P in Ge was within 1%, Sn in In₂O₃ about 10% too light, C in GaAs 45% too heavy, and Nb in SrTiO₃ 65% too light. Two labs' masses for Al in ZnO themselves differ by a factor of 1.8. The rise of the absorption edge, or of the Fermi level over the valence edge, missed our check: for 10 donors in oxides and GaN, HSE06's was always above the measured one, by a median of 0.24 eV, or 82%, and the meta-GGAs' by 0.23 to 0.29 eV. It had the right order in 39 of the 41 pairs of one lab's samples that differ by over 0.05 eV. The gap's narrowing by carriers missed our check: for Si in β-Ga₂O₃ and Zn in GaAs, HSE06 gave only about 12% of that inferred from measurements, and the meta-GGAs about 5%. In our tests on F in ZnO and Al in Si, a cutoff of 620 eV with finer grids moved the meta-GGAs' change of gap, Fermi level and mass by at most 1%. For Al in 54 atoms of Si, a finer k-mesh moved HSE06's by 3%, 1% and under 1%. The array's shape matters. For 147 dopants in two shapes of cell, scaled to one concentration, r²SCAN's change of gap differed by a median of 0.012 eV (28% of it), and for one in ten by over 0.04 eV, or more than its own size. Between two shapes of cell, for 120 donors and acceptors in r²SCAN, the dopant's effect on the Fermi level differed by a median of 0.006 eV (2% of its depth), and for one in ten by over 0.04 eV (9%). Its effect on the mass differed by under 4% of the mass for nine in ten.", "HSE06, a screened hybrid": {"k_mesh": "2×2×2, shifted off Γ", "spin": "It was run without spin.", "outcome": "Each dopant gives 1 free hole to the host's valence band, or 1.1×10²¹ cm⁻³.", "undoped_gap_eV": 1.825, "gap_change_eV": -0.204, "conduction_edge": {"shift_eV": 0.066, "weight_kept_percent": 97, "on_the_dopant_percent": 1.5}, "valence_edge": {"shift_eV": 0.27, "weight_kept_percent": 85, "on_the_dopant_percent": 5.0, "split_between": [{"shift_eV": -1.057, "weight_percent": 12}, {"shift_eV": 0.27, "weight_percent": 85}]}, "free_holes": {"with_the_dopant": {"fermi_level_below_the_valence_edge_eV": 0.352, "fermi_level_below_the_conduction_edge_eV": 1.973, "optical_mass_in_electron_masses": 0.36, "unscreened_plasma_energy_eV": 2.09}, "undoped_in_a_uniform_background": {"gap_change_eV": -0.014, "fermi_level_below_the_valence_edge_eV": 0.392, "optical_mass_in_electron_masses": 0.345, "unscreened_plasma_energy_eV": 2.13}, "undoped_with_rigid_bands": {"fermi_level_below_the_valence_edge_eV": 0.385, "optical_mass_in_electron_masses": 0.348, "unscreened_plasma_energy_eV": 2.13, "states_at_the_fermi_level_per_eV_cm3": 4.7e+21}}, "band_at_the_fermi_surface": {"slope_over_the_undoped_band's": 0.96, "at_each_pair_of_k_points": [0.96, 0.97, 0.96, 0.96], "with_only_the_seven_nearest_put_down_to_the_array": 0.9, "with_the_array's_own_slowing": 0.86, "weight_kept_percent": 75, "on_the_dopant_percent": 6.5, "mostly_in_its_shell": "p", "on_the_replaced_atom_when_undoped_percent": 1.4}, "scattering_potential_for_holes_eV_ang3": 120.0}, "r²SCAN, a meta-GGA": {"k_mesh": "6×6×6, shifted off Γ", "spin": "It was run without spin.", "outcome": "Each dopant gives 1 free hole to the host's valence band, or 1.1×10²¹ cm⁻³.", "undoped_gap_eV": 1.368, "gap_change_eV": -0.17, "conduction_edge": {"shift_eV": 0.071, "weight_kept_percent": 96, "on_the_dopant_percent": 1.5}, "valence_edge": {"shift_eV": 0.241, "weight_kept_percent": 85, "on_the_dopant_percent": 5.4, "split_between": [{"shift_eV": -1.027, "weight_percent": 12}, {"shift_eV": 0.241, "weight_percent": 85}]}, "free_holes": {"with_the_dopant": {"fermi_level_below_the_valence_edge_eV": 0.352, "fermi_level_below_the_conduction_edge_eV": 1.551, "optical_mass_in_electron_masses": 0.359, "unscreened_plasma_energy_eV": 2.09}, "undoped_in_a_uniform_background": {"gap_change_eV": 0.019, "fermi_level_below_the_valence_edge_eV": 0.39, "optical_mass_in_electron_masses": 0.343, "unscreened_plasma_energy_eV": 2.14}, "undoped_with_rigid_bands": {"fermi_level_below_the_valence_edge_eV": 0.391, "optical_mass_in_electron_masses": 0.343, "unscreened_plasma_energy_eV": 2.14, "states_at_the_fermi_level_per_eV_cm3": 4.7e+21}, "rigid_bands'_change_with_spin_orbit_coupling": {"fermi_level's_depth_eV": 0.064, "optical_mass_percent": 10}}, "band_at_the_fermi_surface": {"slope_over_the_undoped_band's": 0.95, "at_each_pair_of_k_points": [0.95, 0.96, 0.95, 0.95], "with_only_the_seven_nearest_put_down_to_the_array": 0.89, "with_the_array's_own_slowing": 0.85, "weight_kept_percent": 74, "on_the_dopant_percent": 7.0, "mostly_in_its_shell": "p", "on_the_replaced_atom_when_undoped_percent": 1.4}, "scattering_potential_for_holes_eV_ang3": 110.0}, "TASK, a meta-GGA made for band gaps": {"k_mesh": "6×6×6, shifted off Γ", "spin": "It was run without spin.", "outcome": "Each dopant gives 1 free hole to the host's valence band, or 1.1×10²¹ cm⁻³.", "undoped_gap_eV": 1.579, "gap_change_eV": -0.167, "conduction_edge": {"shift_eV": 0.078, "weight_kept_percent": 96, "on_the_dopant_percent": 1.3}, "valence_edge": {"shift_eV": 0.245, "weight_kept_percent": 87, "on_the_dopant_percent": 5.0, "split_between": [{"shift_eV": -1.183, "weight_percent": 11}, {"shift_eV": 0.245, "weight_percent": 87}]}, "free_holes": {"with_the_dopant": {"fermi_level_below_the_valence_edge_eV": 0.401, "fermi_level_below_the_conduction_edge_eV": 1.814, "optical_mass_in_electron_masses": 0.322, "unscreened_plasma_energy_eV": 2.21}, "undoped_in_a_uniform_background": {"gap_change_eV": 0.02, "fermi_level_below_the_valence_edge_eV": 0.44, "optical_mass_in_electron_masses": 0.308, "unscreened_plasma_energy_eV": 2.26}, "undoped_with_rigid_bands": {"fermi_level_below_the_valence_edge_eV": 0.44, "optical_mass_in_electron_masses": 0.307, "unscreened_plasma_energy_eV": 2.26, "states_at_the_fermi_level_per_eV_cm3": 4.2e+21}}, "band_at_the_fermi_surface": {"slope_over_the_undoped_band's": 0.95, "at_each_pair_of_k_points": [0.95, 0.96, 0.95, 0.95], "with_only_the_seven_nearest_put_down_to_the_array": 0.9, "with_the_array's_own_slowing": 0.87, "weight_kept_percent": 77, "on_the_dopant_percent": 6.6, "mostly_in_its_shell": "p", "on_the_replaced_atom_when_undoped_percent": 1.3}, "scattering_potential_for_holes_eV_ang3": 120.0}, "LAK, a meta-GGA made for gaps and bonding": {"k_mesh": "6×6×6, shifted off Γ", "spin": "It was run without spin.", "outcome": "Each dopant gives 1 free hole to the host's valence band, or 1.1×10²¹ cm⁻³.", "undoped_gap_eV": 1.719, "gap_change_eV": -0.198, "conduction_edge": {"shift_eV": 0.073, "weight_kept_percent": 97, "on_the_dopant_percent": 1.3}, "valence_edge": {"shift_eV": 0.27, "weight_kept_percent": 83, "on_the_dopant_percent": 6.3, "split_between": [{"shift_eV": -0.982, "weight_percent": 14}, {"shift_eV": 0.27, "weight_percent": 83}]}, "free_holes": {"with_the_dopant": {"fermi_level_below_the_valence_edge_eV": 0.339, "fermi_level_below_the_conduction_edge_eV": 1.861, "optical_mass_in_electron_masses": 0.373, "unscreened_plasma_energy_eV": 2.05}, "undoped_in_a_uniform_background": {"gap_change_eV": 0.018, "fermi_level_below_the_valence_edge_eV": 0.385, "optical_mass_in_electron_masses": 0.353, "unscreened_plasma_energy_eV": 2.11}, "undoped_with_rigid_bands": {"fermi_level_below_the_valence_edge_eV": 0.386, "optical_mass_in_electron_masses": 0.352, "unscreened_plasma_energy_eV": 2.11, "states_at_the_fermi_level_per_eV_cm3": 4.8e+21}}, "band_at_the_fermi_surface": {"slope_over_the_undoped_band's": 0.94, "at_each_pair_of_k_points": [0.94, 0.95, 0.94, 0.94], "with_only_the_seven_nearest_put_down_to_the_array": 0.87, "with_the_array's_own_slowing": 0.83, "weight_kept_percent": 71, "on_the_dopant_percent": 8.1, "mostly_in_its_shell": "p", "on_the_replaced_atom_when_undoped_percent": 1.4}, "scattering_potential_for_holes_eV_ang3": 130.0}, "agreement": "The methods agree on the number of free carriers. At the undoped lattice the gap narrows in HSE06, r²SCAN, TASK and LAK. Against the rigid bands', the optical mass changes by no more than 8% in HSE06, r²SCAN, TASK and LAK."}, "run_times": ["PBEsol relaxation of a doped cell in VASP, 6 runs (64 atoms): 122 to 377 s each on 8 vCPUs (AMD EPYC, Intel Xeon).", "r²SCAN relaxation of a doped cell in VASP (64 atoms): 216 s on 16 vCPUs (Intel Xeon).", "r²SCAN relaxation of a doped cell in VASP (64 atoms): 884 s on 32 vCPUs (AMD EPYC).", "r²SCAN bands of the doped cell in VASP (64 atoms): 390 s on 16 vCPUs (AMD EPYC).", "r²SCAN stress of the doped cell in VASP (64 atoms): 484 s on 16 vCPUs (Intel Xeon).", "r²SCAN stress of the undoped cell in VASP (64 atoms): 303 s on 16 vCPUs (AMD EPYC).", "r²SCAN bands of the undoped cell in VASP (64 atoms): 397 s on 16 vCPUs (AMD EPYC).", "r²SCAN bands of the undoped cell with carriers in a uniform background in VASP (64 atoms): 398 s on 16 vCPUs (AMD EPYC).", "TASK bands of the doped cell in VASP (64 atoms): 704 s on 16 vCPUs (AMD EPYC).", "TASK bands of the undoped cell in VASP (64 atoms): 312 s on 16 vCPUs (Intel Xeon).", "TASK bands of the undoped cell with carriers in a uniform background in VASP (64 atoms): 289 s on 16 vCPUs (AMD EPYC).", "LAK bands of the doped cell in VASP (64 atoms): 794 s on 16 vCPUs (Intel Xeon).", "LAK bands of the undoped cell in VASP (64 atoms): 286 s on 16 vCPUs (AMD EPYC).", "LAK bands of the undoped cell with carriers in a uniform background in VASP (64 atoms): 290 s on 16 vCPUs (AMD EPYC).", "HSE06 bands of the doped cell in VASP (64 atoms): 1,177 s on 32 vCPUs (Intel Xeon).", "HSE06 bands of the undoped cell in VASP (64 atoms): 1,208 s on 32 vCPUs (AMD EPYC).", "HSE06 bands of the undoped cell with carriers in a uniform background in VASP (64 atoms): 798 s on 32 vCPUs (Intel Xeon)."]}